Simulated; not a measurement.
{"property": "adsorption energy", "adsorbate": "CO", "adsorbate_name": "carbon monoxide", "adsorbate_formula": "CO", "surface": "bare Nb(110)", "series": ["Adsorption of CO on the close-packed faces of bare metals, changing the metal"], "definition": "The energy of the slab with one adsorbate, less those of the relaxed clean slab and the free adsorbate, so that a negative one means binding. It has no zero-point, thermal or spin–orbit term.", "method": "Plane-wave PAW DFT in our DFT code, with a dipole correction and Gaussian smearing of 0.2 eV, extrapolated to none. r²SCAN+rVV10 relaxed the slabs at a cutoff of 570 eV with a Γ-centred 3×3 mesh. rev-vdW-DF2, vdW-DF2 and RPBE each relaxed the lowest structure and its references again, with no search of its own (so a looser form may be lower in it) and with the slab scaled to its own lattice, at 510 eV (570 for vdW-DF2). VASP 6.6.1 repeated the main single points at 600 eV, from two starts of the spins and with a free moment. Its slabs had real-space projectors, and each of their starts began with a rough run in RPBE. The free adsorbate is in a box, at Γ with 0.01 eV of smearing. Our DFT code's cutoffs are the middle of a smooth edge, and its single points have its search for lower electronic states. The slab's runs have no spin.", "slab": "The slab was cut from the bulk crystal, with 4 atomic layers. The lowest 2 are held at the bulk's places. Its cell has 64 Nb, and one adsorbate on one side, which is 0.81 per nm².", "search": "The learned potential PET-MAD with D3 and another learned potential proposed poses from 208 starts and 24 further moves. DFT took a few steps in 7 trials, and went on to relax 2. The search was for the whole molecule, and didn't look for its reactions, whose products may lie much lower. Starts were put in contact, so a barrier may lie between the gas and a structure here.", "known_errors": "Against 21 measured energies of atoms, CH₃, CO and NO on late transition metals, most at a higher coverage than ours, r²SCAN+rVV10 failed our check. It missed them by 0.55 eV on average (23% of their mean), always binding too strongly, and changes between like cases by 0.14 eV (38%). The other methods' errors in the energies were 20% in rev-vdW-DF2, 8% in vdW-DF2 and 8% in RPBE. For CO and NO alone r²SCAN+rVV10's error was 51%, and it put CO on another site on 4 of 5 metals where it is measured on top. Against the RPA on its own structures, on Cu, Ru, Mo and TiN, r²SCAN+rVV10 bound molecules more strongly by 0.42 eV on average (44%, in 38 cases), and atoms and radicals by 0.45 eV (12%, in 17). rev-vdW-DF2 did so by 21% and 13%. In 70 random cases, two searches that were at least as thorough as this one differed by over 0.05 eV in five (by up to 1.2 eV, or about 50%), and in a sixth only one of them found a minimum with the molecule whole. So a lower structure is missed in a few per cent or more. In 25 cases, 1.3 to 2 times the area moved the energy by 0.02 eV on average (1%), and 0.19 at most. On ten metallic faces two more held layers moved CO's and O's energies by 0.06 eV on average (2%), and by 0.13 at most.", "adsorption_energy_eV": {"r²SCAN+rVV10": -3.05, "rev-vdW-DF2": -2.67, "vdW-DF2": -1.95, "RPBE": -2.08, "r²SCAN+rVV10 in VASP": -3.07}, "agreement": "The 4 functionals agree on the sign. They span 1.10 eV, or 36% of r²SCAN+rVV10's value.", "log10_of_the_desorption_rate_per_s": {"about": "Only an estimate, which takes the binding energy for the barrier. Its prefactor of 1e15 per second is assumed, and could be off by two or three powers of ten. Each 0.1 eV of error in the energy is about another, and r²SCAN+rVV10 mostly binds too strongly, so the true rate is probably higher, and may lie outside the range. A reaction may come first.", "150 °C": {"r²SCAN+rVV10": -21, "range_over_the_functionals": [-21, -8]}, "300 °C": {"r²SCAN+rVV10": -12, "range_over_the_functionals": [-12, -2]}}, "in_r²SCAN+rVV10": {"geometry": {"about": "A bond here is a distance within 0.4 Å of the sum of two covalent radii, or 0.3 Å with H.", "binding": "Its C is bonded to 3 Nb of the surface; its O is bonded to 3 Nb of the surface.", "bonds_to_the_surface": {"adsorbate C to surface Nb": {"ang": [2.03, 2.21, 2.22], "bond_index_ICOBI": [0.99, 0.48, 0.47]}, "adsorbate O to surface Nb": {"ang": [2.27, 2.28, 2.28], "bond_index_ICOBI": [0.28, 0.26, 0.26]}}, "height_of_its_lowest_C_over_the_outermost_Nb_ang": 1.26, "its_most_changed_bonds_free_and_adsorbed_ang": {"C–O": [[1.126, 1.34]]}, "largest_move_in_the_slab_but_for_H_ang": {"Nb": 0.19}, "shortest_distance_to_its_periodic_images_ang": 10.36}, "parts_of_the_energy_eV": {"straining_the_slab": 0.25, "straining_the_adsorbate": 1.74, "joining_the_two_in_those_shapes": -5.04}, "rVV10's_term_within_the_whole_eV": -0.19, "bader_charges_e": {"net_on_the_adsorbate's_atoms": -1.57, "at_its_closest_bonds_before_and_after": {"adsorbate C": [1.21, -0.34], "adsorbate O": [-1.21, -1.24], "surface Nb": [-0.11, 0.49]}}, "dipole_of_the_free_adsorbate_debye": 0.18, "work_function_clean_and_covered_eV": [4.67, 4.68], "d_band_centre_of_the_clean_site_from_the_fermi_level_eV": {"Nb": 0.98}, "vibrations": {"about": "Harmonic and unscaled. The slab is fixed but for atoms bonded to the adsorbate (unless 6.5 or more times as heavy as their partner), so some modes are partly the slab's. The zero-point change is with all of it fixed. The adsorbed list has only modes with over 12% of their kinetic energy on the adsorbate. Modes against the surface are rough, and those under 100 cm⁻¹ aren't listed.", "free_per_cm": [2196], "adsorbed_per_cm": [1115, 510, 481, 398, 298, 297], "change_of_zero_point_energy_on_adsorption_eV": 0.05}, "structure": {"about": "In Å, from the slab's nearest atom, with z along the outward normal.", "cell_ang": [[11.411, 0.0, 0.0], [-3.804, 10.758, 0.0], [0.0, 0.0, 24.0]], "adsorbate": ["C 1.39 -0.98 1.11", "O 2.47 -1.75 1.29"], "nearest_atoms_of_the_slab": ["Nb 0.00 0.00 0.00", "Nb 1.02 -2.78 -0.13", "Nb 2.96 -0.04 -0.13", "Nb 3.94 -2.79 -0.10", "Nb 1.98 -1.40 -2.37", "Nb -1.86 -2.72 -0.18", "Nb 1.95 2.66 -0.18", "Nb 5.85 -0.08 -0.17", "Nb 2.03 -5.49 -0.17", "Nb 1.01 1.29 -2.36"]}}, "as_the_other_functionals_relaxed_it": {"rev-vdW-DF2": {"lattice_longer_by_percent": 0.0, "bond_from_its_C_to_Nb_ang": 2.04}, "vdW-DF2": {"lattice_longer_by_percent": 2.6, "bond_from_its_C_to_Nb_ang": 2.07}, "RPBE": {"lattice_longer_by_percent": 1.1, "bond_from_its_C_to_Nb_ang": 2.04}}, "orbital_levels_from_the_vacuum_eV": {"about": "An empty level within 1.2 eV of the vacuum is left out.", "r²SCAN+rVV10": {"free_adsorbate": {"highest_filled": -9.43, "lowest_empty": -1.61}}}, "runs_below": "They are those on the slab with its adsorbate, and any that ran out of memory. The references' had like inputs, and are left out with their warnings. The first steps were stopped after six on purpose, which our DFT code can call a failure.", "run_times": ["relaxations with a learned potential, and not DFT (66 atoms): 18 s on one shared H100.", "search for poses with the learned potential PET-MAD-S 1.6.0 and D3 (66 atoms): 170 s on 16 vCPUs (Intel Xeon).", "r²SCAN+rVV10 first steps from several poses in our DFT code, 2 runs (66 atoms): 2,065 to 3,065 s each on 8 vCPUs (Intel Xeon).", "r²SCAN+rVV10 relaxation in our DFT code (66 atoms): 406 s on 8 vCPUs (Intel Xeon).", "r²SCAN+rVV10 forces at displaced structures, for vibrations, in our DFT code (66 atoms): 2,724 s on 8 vCPUs (AMD EPYC).", "run in our DFT code that needed more memory: 1,297 s on 8 vCPUs (Intel Xeon).", "r²SCAN+rVV10 single point in our DFT code (66 atoms): 237 s on 16 vCPUs (AMD EPYC).", "rev-vdW-DF2 relaxation in our DFT code (66 atoms): 442 s on 8 vCPUs (Intel Xeon).", "rev-vdW-DF2 single point in our DFT code (66 atoms): 116 s on 8 vCPUs (Intel Xeon).", "vdW-DF2 relaxation in our DFT code (66 atoms): 594 s on 8 vCPUs (Intel Xeon).", "vdW-DF2 single point in our DFT code (66 atoms): 266 s on 8 vCPUs (Intel Xeon).", "RPBE relaxation in our DFT code (66 atoms): 452 s on 8 vCPUs (Intel Xeon).", "RPBE single point in our DFT code (66 atoms): 106 s on 8 vCPUs (Intel Xeon)."]}